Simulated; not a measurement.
{"formula": "Cu2ZnO3", "space_group": "Pmmn", "property": "relaxed structure and formation energy", "method": {"name": "r²SCAN+U (U = 3 eV on Cu)", "program": "dft", "known_error": "On oxides, oxysalts and halides of mono- and divalent Cu in our tests, each left out of the fit of its elements' energies, it missed measured formation enthalpies by 0.02 eV per atom on average. Its competing phases and elements may have used one too. Put on one zero, their energies agreed within 0.13 meV per atom in nine of ten, but about one magnetic run in fifty ended in another state."}, "notes": ["A learned potential took the relaxation's first steps, and DFT finished it. No distortion of lower symmetry was looked for, except any that an order of spins or orbitals brings, so the crystal may be unstable against one.", "The hull is built from a list of measured and predicted phases of these elements, in the same method. Most of those were relaxed by a learned potential and then loosely by DFT, which in a few left the potential's cell as it was.", "The energies of the metals with a U, and of O₂, F₂ and Cl₂, each have a shift that is fitted to measured formation enthalpies.", "A label such as O1 counts that element's sites, in the structure's order.", "The formation energy is relative to Cu's fitted energy, hcp Zn and O₂'s fitted energy.", "Our list of phases has no other structure of this formula, so none was compared.", "The relaxed crystal is itself among the listed phases, one from the Materials Project.", "Its gap is called direct or indirect in the zone of the magnetic cell, which is twice as large as the crystal's primitive cell and folds its bands.", "In our tests on ten oxides and oxychlorides of divalent Cu, the gap in r²SCAN with a U missed measured ones by 0.4 eV on average, and was from 1.0 too narrow to 0.4 too wide.", "r²SCAN+U can choose the wrong magnetic order, or give one to a crystal that really has none."], "caution": "Some of these results are doubtful; see the notes after them.", "values": {"formation_energy_eV_per_atom": -1.061, "energy_above_hull_meV_per_atom": 52, "band_gap_eV": 1.95, "gap_is_direct": false, "least_direct_gap_eV": 2.01, "density_g_per_cm3": 6.54, "volume_Å3_per_atom": 10.18, "magnetic_order": "antiferromagnetic", "kind_of_order_is_decided_in_this_method": true, "net_moment_μB_per_formula_unit": 0.0, "dimensions_of_bonding": 3, "is_polar": false, "nearest_neighbours_Å": {"Cu–O": 1.93, "Zn–O": 2.02}, "neighbours": {"Cu": "6 O (4 at 1.93 to 1.98 and 2 at 2.65 to 2.82 Å) and 2 Cu at 2.82 Å [CuO₄ square]", "Zn": "6 O (2 at 2.02, 2 at 2.08 and 2 at 2.38 Å) [ZnO₆ octahedron, uneven bonds, angles 79 to 100°]", "O1": "4 Cu (2 at 1.93 and 2 at 2.65 Å) and 2 Zn at 2.02 Å", "O2": "4 Cu (1 at 1.95, 2 at 1.98 and 1 at 2.82 Å) and 2 Zn at 2.08 and 2.38 Å"}, "shortest_distances_of_other_pairs_Å": {"Cu–Zn": 2.99, "Zn–Zn": 3.27}, "lowest_mixture_of_other_formulas": [{"formula": "CuO", "space_group": "C2/c", "share_of_atoms": 0.667, "formation_energy_eV_per_atom": -0.813, "structure_is_from": "the Materials Project"}, {"formula": "ZnO", "space_group": "P6_3mc", "share_of_atoms": 0.333, "formation_energy_eV_per_atom": -1.71, "structure_is_from": "the Materials Project"}], "energy_above_that_mixture_meV_per_atom": 52}, "structure": {"origin_choice": 2, "cell": {"a": 3.928, "b": 9.493, "c": 3.275}, "sites": [["Cu", "4e", 0.25, 0.5853, 0.1854], ["Zn", "2a", 0.25, 0.25, 0.3192], ["O", "2b", 0.25, 0.75, 0.5326], ["O", "4e", 0.25, 0.0912, 0.8796]], "relaxed_in": "r²SCAN+U (U = 3 eV on Cu)", "before_relaxation": {"source": "a calculated one from the Open Quantum Materials Database", "space_group": "Pmmn", "origin_choice": 2, "cell": {"a": 3.969, "b": 9.374, "c": 3.205}, "sites": [["Cu", "4e", 0.25, 0.5844, 0.1839], ["Zn", "2a", 0.25, 0.25, 0.3189], ["O", "2b", 0.25, 0.75, 0.5313], ["O", "4e", 0.25, 0.0891, 0.8568]]}}, "notes_on_the_results": {"notes": ["Occupations of the d shells' natural orbitals, out of 1 for each spin, with U = 3 eV on Cu: Cu, majority 1.00 × 3, 0.98 × 2 and minority 1.00 × 3, 0.98, 0.40.", "The electrons with a U may settle in several states, and this is the lowest that a search found in this cell."]}, "run_times": {"relaxation_and_ground_state": ["The learned potential PET-MAD, first guess at the structure, which DFT may not use (12 atoms): 19 s on 4 vCPUs (AMD EPYC).", "r²SCAN+U single point, 17 runs: from 8 s (12 atoms, 168 k-points, light settings) to 28 s (12 atoms, 288 k-points, spin-polarised) on 4 vCPUs (AMD EPYC), summing to 4.9 min.", "r²SCAN+U single point, 9 runs (24 atoms, spin-polarised): from 9 s (84 k-points, light settings) to 16 s (144 k-points) on 16 vCPUs (AMD EPYC), summing to 1.7 min.", "r²SCAN+U search for the lowest filling of the orbitals, 2 runs (spin-polarised, light settings): 13 s (24 atoms, 15 k-points) and 98 s (12 atoms, 30 k-points) on 4 vCPUs (AMD EPYC).", "r²SCAN+U relaxation, 2 runs (spin-polarised): 14 s (24 atoms, 40 k-points, 7 steps) and 20 s (12 atoms, 180 k-points, 9 steps) on 16 vCPUs (AMD EPYC).", "r²SCAN+U single point with band energies, 3 runs (24 atoms, 144 k-points, spin-polarised): from 17 s (bands at 15 k-points) to 31 s (bands at 94 k-points) on 16 vCPUs (AMD EPYC), summing to 74 s.", "Together these used 84 vCPU-minutes."]}}